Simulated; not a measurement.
{"material": "amorphous Ca₀.₆Si₀.₄O₁.₄ on GaN", "family": "amorphous insulators on GaN and silicon carbide", "design": {"channel": "GaN", "host": "Ca", "guest": "Si", "share": 0.4, "nitrogen": 0}, "what": "one periodic stack of amorphous Ca₀.₆Si₀.₄O₁.₄ and GaN(0001), with two interfaces", "formula": "Ca30Ga120H18N120O79Si20", "method": "Quenched from the melt with the learned potential PET-MAD, and partly relaxed in r²SCAN with the channel's inner planes held. The barriers use this stack's line-up, HSE06 edges for the channel, and dielectric-dependent PBE0 edges for the vibrating glass. The channel is two mirrored halves, whose backs are capped with hydrogen and face each other across a gap.", "check_against_measurements": {"summary": "Barriers for holes were compared with 18 photoemission values from three groups, mostly of simple oxides on GaN. A change of insulator within one group's values was 0.63 eV off, against 1.03 eV for predicting no change, but among the metal oxides alone it was hardly better than predicting no change. Barriers for electrons failed the same check (1.6 eV off, no better than no change), and oxynitrides, the interface's own dipole and the other properties are unchecked.", "properties": {"barrier for holes": {"bar": "missed, with an error in a change of 0.63 eV, where 0.5 was allowed and predicting no change gives 1.03", "least_change_taken_as_resolved": "0.65 eV"}}, "failed": {"barrier for electrons": "an error in a change of 1.63 eV, against a bar of 0.50 and 1.60 for predicting no change"}}, "known_limit": "Against 12 measured cases on GaN and SiC, ten of this method's conduction edges were within about 0.8 eV, as often high as low. MgO's was about 3 eV too low, and that of an oxide of Al and Ti 1.5 eV too high. So a change in the barrier for electrons between insulators was no better than predicting none.", "caveats": ["By our own rule, a cell is partly crystallised if its cations' strongest Bragg peak is over half a perfect crystal's. Glassy ones have 0.15 to 0.4 of it, and some lie between.", "The hybrid's gaps of these glasses can miss those of real films by about 2 eV either way. Silica's is 9.9 eV against a measured 8.9 (Afanas'ev and Stesmans, 2000), and MgO's barriers on GaN are 2.3 eV for holes and 0.1 for electrons, against a measured 1.2 and 2.8 (Supardan and colleagues, 2019)."], "quench_ps": 13.8, "partly_crystallised": false, "strongest_bragg_peak_of_the_cations": 0.178, "barriers_ev": {"electrons": 2.187, "holes": 1.434}, "r2scan_gap_at_one_k_point_ev": 2.318, "largest_force_left_ev_angstrom": 0.027, "structure_from_learned_potential": {"lattice_angstrom": [[9.567, 5.524, 0.0], [-9.567, 5.524, 0.0], [0.0, 0.0, 47.828]], "sites_fractional": [["Ga", 0.005, 0.5059, 0.5826], ["Ga", 0.17, 0.8347, 0.5856], ["Ga", 0.0016, 0.9993, 0.5865], ["Ga", 0.1626, 0.3357, 0.5894], ["Ga", 0.3352, 0.6675, 0.5855], ["Ga", 0.3395, 0.1701, 0.5879], ["Ga", 0.4938, 0.4953, 0.5874], ["Ga", 0.6712, 0.8312, 0.5868], ["Ga", 0.506, 0.0027, 0.5884], ["Ga", 0.6718, 0.3395, 0.5857], ["Ga", 0.8347, 0.6642, 0.5851], ["Ga", 0.8347, 0.17, 0.5865], ["N", 0.1743, 0.6732, 0.5709], ["N", 0.3392, 0.0034, 0.5746], ["N", 0.1698, 0.1687, 0.5753], ["N", 0.3301, 0.4989, 0.5734], ["N", 0.5054, 0.8357, 0.5746], ["N", 0.5019, 0.3346, 0.5732], ["N", 0.6625, 0.6613, 0.5733], ["N", 0.8349, 0.0018, 0.5736], ["N", 0.6672, 0.1685, 0.5736], ["N", 0.8366, 0.5026, 0.5713], ["N", 0.004, 0.8349, 0.5727], ["N", 0.9981, 0.3336, 0.5725], ["Ga", 0.1681, 0.668, 0.5311], ["Ga", 0.3347, 0.001, 0.5329], ["Ga", 0.1675, 0.1675, 0.5334], ["Ga", 0.3325, 0.4993, 0.5327], ["Ga", 0.5009, 0.8339, 0.5328], ["Ga", 0.5001, 0.3337, 0.5325], ["Ga", 0.6653, 0.6653, 0.5325], ["Ga", 0.8335, 0.0003, 0.5325], ["Ga", 0.6667, 0.1668, 0.5326], ["Ga", 0.8334, 0.5003, 0.5313], ["Ga", 0.0008, 0.8336, 0.5321], ["Ga", 0.0, 0.3327, 0.5321], ["N", 0.0, 0.5, 0.519], ["N", 0.1667, 0.8333, 0.519], ["N", 0.0, 0.0, 0.519], ["N", 0.1667, 0.3333, 0.519], ["N", 0.3333, 0.6667, 0.519], ["N", 0.3333, 0.1667, 0.519], ["N", 0.5, 0.5, 0.519], ["N", 0.6667, 0.8333, 0.519], ["N", 0.5, 0.0, 0.519], ["N", 0.6667, 0.3333, 0.519], ["N", 0.8333, 0.6667, 0.519], ["N", 0.8333, 0.1667, 0.519], ["Ga", 0.0, 0.5, 0.478], ["Ga", 0.1667, 0.8333, 0.478], ["Ga", 0.0, 0.0, 0.478], ["Ga", 0.1667, 0.3333, 0.478], ["Ga", 0.3333, 0.6667, 0.478], ["Ga", 0.3333, 0.1667, 0.478], ["Ga", 0.5, 0.5, 0.478], ["Ga", 0.6667, 0.8333, 0.478], ["Ga", 0.5, 0.0, 0.478], ["Ga", 0.6667, 0.3333, 0.478], ["Ga", 0.8333, 0.6667, 0.478], ["Ga", 0.8333, 0.1667, 0.478], ["N", 0.1667, 0.6667, 0.4646], ["N", 0.3333, 1.0, 0.4646], ["N", 0.1667, 0.1667, 0.4646], ["N", 0.3333, 0.5, 0.4646], ["N", 0.5, 0.8333, 0.4646], ["N", 0.5, 0.3333, 0.4646], ["N", 0.6667, 0.6667, 0.4646], ["N", 0.8333, 1.0, 0.4646], ["N", 0.6667, 0.1667, 0.4646], ["N", 0.8333, 0.5, 0.4646], ["N", 0.0, 0.8333, 0.4646], ["N", 1.0, 0.3333, 0.4646], ["Ga", 0.1667, 0.6667, 0.4237], ["Ga", 0.3333, 1.0, 0.4237], ["Ga", 0.1667, 0.1667, 0.4237], ["Ga", 0.3333, 0.5, 0.4237], ["Ga", 0.5, 0.8333, 0.4237], ["Ga", 0.5, 0.3333, 0.4237], ["Ga", 0.6667, 0.6667, 0.4237], ["Ga", 0.8333, 1.0, 0.4237], ["Ga", 0.6667, 0.1667, 0.4237], ["Ga", 0.8333, 0.5, 0.4237], ["Ga", 0.0, 0.8333, 0.4237], ["Ga", 1.0, 0.3333, 0.4237], ["N", 0.0, 0.5, 0.4103], ["N", 0.1667, 0.8333, 0.4103], ["N", 0.0, 0.0, 0.4103], ["N", 0.1667, 0.3333, 0.4103], ["N", 0.3333, 0.6667, 0.4103], ["N", 0.3333, 0.1667, 0.4103], ["N", 0.5, 0.5, 0.4103], ["N", 0.6667, 0.8333, 0.4103], ["N", 0.5, 0.0, 0.4103], ["N", 0.6667, 0.3333, 0.4103], ["N", 0.8333, 0.6667, 0.4103], ["N", 0.8333, 0.1667, 0.4103], ["Ga", 0.0, 0.5, 0.3694], ["Ga", 0.1667, 0.8333, 0.3694], ["Ga", 0.0, 0.0, 0.3694], ["Ga", 0.1667, 0.3333, 0.3694], ["Ga", 0.3333, 0.6667, 0.3694], ["Ga", 0.3333, 0.1667, 0.3694], ["Ga", 0.5, 0.5, 0.3694], ["Ga", 0.6667, 0.8333, 0.3694], ["Ga", 0.5, 0.0, 0.3694], ["Ga", 0.6667, 0.3333, 0.3694], ["Ga", 0.8333, 0.6667, 0.3694], ["Ga", 0.8333, 0.1667, 0.3694], ["N", 0.1667, 0.6667, 0.356], ["N", 0.3333, 1.0, 0.356], ["N", 0.1667, 0.1667, 0.356], ["N", 0.3333, 0.5, 0.356], ["N", 0.5, 0.8333, 0.356], ["N", 0.5, 0.3333, 0.356], ["N", 0.6667, 0.6667, 0.356], ["N", 0.8333, 1.0, 0.356], ["N", 0.6667, 0.1667, 0.356], ["N", 0.8333, 0.5, 0.356], ["N", 0.0, 0.8333, 0.356], ["N", 1.0, 0.3333, 0.356], ["H", 0.3333, 1.0, 0.3347], ["H", 0.1667, 0.1667, 0.3347], ["H", 0.3333, 0.5, 0.3347], ["H", 0.5, 0.8333, 0.3347], ["H", 0.6667, 0.6667, 0.3347], ["H", 0.6667, 0.1667, 0.3347], ["H", 0.8333, 0.5, 0.3347], ["H", 0.0, 0.8333, 0.3347], ["H", 1.0, 0.3333, 0.3347], ["Ga", 0.9952, 0.4949, 0.9953], ["Ga", 0.1622, 0.8337, 0.9991], ["Ga", 0.0065, 0.003, 0.0005], ["Ga", 0.1691, 0.3299, 0.0016], ["Ga", 0.3304, 0.6638, 0.0021], ["Ga", 0.3545, 0.1716, 0.0009], ["Ga", 0.4996, 0.5042, 0.9999], ["Ga", 0.6811, 0.84, 0.9995], ["Ga", 0.4923, 0.989, 0.9987], ["Ga", 0.6461, 0.3153, 0.0023], ["Ga", 0.826, 0.6536, 0.9991], ["Ga", 0.8281, 0.1697, 0.9993], ["N", 0.1618, 0.664, 0.012], ["N", 0.3328, 0.9952, 0.0137], ["N", 0.179, 0.1666, 0.0128], ["N", 0.3327, 0.4996, 0.0144], ["N", 0.5049, 0.8296, 0.0123], ["N", 0.5003, 0.3449, 0.016], ["N", 0.6662, 0.6682, 0.0128], ["N", 0.8393, 0.0081, 0.0136], ["N", 0.6567, 0.1546, 0.0141], ["N", 0.826, 0.4845, 0.0126], ["N", 0.992, 0.8276, 0.013], ["N", 0.0011, 0.3324, 0.0122], ["Ga", 0.1647, 0.6658, 0.0534], ["Ga", 0.3334, 0.9989, 0.0543], ["Ga", 0.1686, 0.1665, 0.0541], ["Ga", 0.3339, 0.4999, 0.0548], ["Ga", 0.5016, 0.8336, 0.0539], ["Ga", 0.5001, 0.3352, 0.0557], ["Ga", 0.6669, 0.6669, 0.0539], ["Ga", 0.8342, 0.0015, 0.0541], ["Ga", 0.6655, 0.1646, 0.0546], ["Ga", 0.8332, 0.498, 0.0535], ["Ga", 0.9987, 0.8323, 0.0538], ["Ga", 0.9996, 0.3339, 0.0534], ["N", 0.0, 0.5, 0.0677], ["N", 0.1667, 0.8333, 0.0677], ["N", 0.0, 0.0, 0.0677], ["N", 0.1667, 0.3333, 0.0677], ["N", 0.3333, 0.6667, 0.0677], ["N", 0.3333, 0.1667, 0.0677], ["N", 0.5, 0.5, 0.0677], ["N", 0.6667, 0.8333, 0.0677], ["N", 0.5, 0.0, 0.0677], ["N", 0.6667, 0.3333, 0.0677], ["N", 0.8333, 0.6667, 0.0677], ["N", 0.8333, 0.1667, 0.0677], ["Ga", 0.0, 0.5, 0.1086], ["Ga", 0.1667, 0.8333, 0.1086], ["Ga", 0.0, 0.0, 0.1086], ["Ga", 0.1667, 0.3333, 0.1086], ["Ga", 0.3333, 0.6667, 0.1086], ["Ga", 0.3333, 0.1667, 0.1086], ["Ga", 0.5, 0.5, 0.1086], ["Ga", 0.6667, 0.8333, 0.1086], ["Ga", 0.5, 0.0, 0.1086], ["Ga", 0.6667, 0.3333, 0.1086], ["Ga", 0.8333, 0.6667, 0.1086], ["Ga", 0.8333, 0.1667, 0.1086], ["N", 0.1667, 0.6667, 0.122], ["N", 0.3333, 1.0, 0.122], ["N", 0.1667, 0.1667, 0.122], ["N", 0.3333, 0.5, 0.122], ["N", 0.5, 0.8333, 0.122], ["N", 0.5, 0.3333, 0.122], ["N", 0.6667, 0.6667, 0.122], ["N", 0.8333, 1.0, 0.122], ["N", 0.6667, 0.1667, 0.122], ["N", 0.8333, 0.5, 0.122], ["N", 0.0, 0.8333, 0.122], ["N", 1.0, 0.3333, 0.122], ["Ga", 0.1667, 0.6667, 0.1629], ["Ga", 0.3333, 1.0, 0.1629], ["Ga", 0.1667, 0.1667, 0.1629], ["Ga", 0.3333, 0.5, 0.1629], ["Ga", 0.5, 0.8333, 0.1629], ["Ga", 0.5, 0.3333, 0.1629], ["Ga", 0.6667, 0.6667, 0.1629], ["Ga", 0.8333, 1.0, 0.1629], ["Ga", 0.6667, 0.1667, 0.1629], ["Ga", 0.8333, 0.5, 0.1629], ["Ga", 0.0, 0.8333, 0.1629], ["Ga", 1.0, 0.3333, 0.1629], ["N", 0.0, 0.5, 0.1763], ["N", 0.1667, 0.8333, 0.1763], ["N", 0.0, 0.0, 0.1763], ["N", 0.1667, 0.3333, 0.1763], ["N", 0.3333, 0.6667, 0.1763], ["N", 0.3333, 0.1667, 0.1763], ["N", 0.5, 0.5, 0.1763], ["N", 0.6667, 0.8333, 0.1763], ["N", 0.5, 0.0, 0.1763], ["N", 0.6667, 0.3333, 0.1763], ["N", 0.8333, 0.6667, 0.1763], ["N", 0.8333, 0.1667, 0.1763], ["Ga", 0.0, 0.5, 0.2172], ["Ga", 0.1667, 0.8333, 0.2172], ["Ga", 0.0, 0.0, 0.2172], ["Ga", 0.1667, 0.3333, 0.2172], ["Ga", 0.3333, 0.6667, 0.2172], ["Ga", 0.3333, 0.1667, 0.2172], ["Ga", 0.5, 0.5, 0.2172], ["Ga", 0.6667, 0.8333, 0.2172], ["Ga", 0.5, 0.0, 0.2172], ["Ga", 0.6667, 0.3333, 0.2172], ["Ga", 0.8333, 0.6667, 0.2172], ["Ga", 0.8333, 0.1667, 0.2172], ["N", 0.1667, 0.6667, 0.2306], ["N", 0.3333, 1.0, 0.2306], ["N", 0.1667, 0.1667, 0.2306], ["N", 0.3333, 0.5, 0.2306], ["N", 0.5, 0.8333, 0.2306], ["N", 0.5, 0.3333, 0.2306], ["N", 0.6667, 0.6667, 0.2306], ["N", 0.8333, 1.0, 0.2306], ["N", 0.6667, 0.1667, 0.2306], ["N", 0.8333, 0.5, 0.2306], ["N", 0.0, 0.8333, 0.2306], ["N", 1.0, 0.3333, 0.2306], ["H", 0.3333, 1.0, 0.2519], ["H", 0.1667, 0.1667, 0.2519], ["H", 0.3333, 0.5, 0.2519], ["H", 0.5, 0.8333, 0.2519], ["H", 0.6667, 0.6667, 0.2519], ["H", 0.6667, 0.1667, 0.2519], ["H", 0.8333, 0.5, 0.2519], ["H", 0.0, 0.8333, 0.2519], ["H", 1.0, 0.3333, 0.2519], ["O", 0.5698, 0.1292, 0.9155], ["O", 0.8435, 0.4981, 0.6691], ["Si", 0.3274, 0.4866, 0.9482], ["O", 0.6636, 0.4719, 0.7583], ["Si", 0.6792, 0.0997, 0.6461], ["Ca", 0.0055, 0.1457, 0.6553], ["Si", 0.8734, 0.5327, 0.883], ["Si", 0.409, 0.3223, 0.6451], ["O", 0.2431, 0.8592, 0.8498], ["Ca", 0.624, 0.1211, 0.7108], ["O", 0.6992, 0.0124, 0.6704], ["O", 0.7937, 0.6066, 0.9627], ["O", 0.7036, 0.3749, 0.6225], ["Ca", 0.9564, 0.3882, 0.652], ["O", 0.1618, 0.6367, 0.6673], ["O", 0.7337, 0.2525, 0.7526], ["Ca", 0.6601, 0.0124, 0.9349], ["O", 0.9906, 0.4921, 0.9569], ["O", 0.6698, 0.3621, 0.7112], ["O", 0.3709, 0.1803, 0.6271], ["O", 0.0317, 0.6852, 0.8846], ["O", 0.0818, 0.7923, 0.7813], ["Si", 0.5951, 0.2633, 0.83], ["Ca", 0.3465, 0.0216, 0.9384], ["Si", 0.1227, 0.8485, 0.8708], ["Ca", 0.2171, 0.983, 0.8126], ["O", 0.9198, 0.4141, 0.8879], ["Ca", 0.6808, 0.6555, 0.9318], ["O", 0.9043, 0.8491, 0.9224], ["O", 0.3144, 0.2407, 0.7834], ["O", 0.5681, 0.9306, 0.8648], ["O", 0.7793, 0.5302, 0.9087], ["O", 0.9059, 0.5144, 0.7458], ["Ca", 0.4239, 0.8482, 0.8278], ["O", 0.6269, 0.9474, 0.7469], ["O", 0.4342, 0.4512, 0.6247], ["O", 0.6751, 0.2253, 0.664], ["O", 0.197, 0.8258, 0.6245], ["O", 0.1939, 0.3548, 0.9628], ["Ca", 0.0069, 0.6193, 0.7032], ["O", 0.4518, 0.1169, 0.8214], ["O", 0.5971, 0.8677, 0.8006], ["O", 0.4512, 0.9053, 0.9596], ["O", 0.2884, 0.2828, 0.668], ["O", 0.0184, 0.0493, 0.9631], ["Ca", 0.7783, 0.8718, 0.8261], ["O", 0.6936, 0.8165, 0.6256], ["Ca", 0.4963, 0.7135, 0.879], ["Ca", 0.2534, 0.9327, 0.7267], ["Ca", 0.27, 0.4841, 0.6596], ["O", 0.4144, 0.9396, 0.6964], ["O", 0.3297, 0.6324, 0.9618], ["Ca", 0.7586, 0.1639, 0.8716], ["O", 0.9069, 0.7945, 0.7229], ["O", 0.1023, 0.2712, 0.8734], ["Si", 0.042, 0.2331, 0.8424], ["O", 0.8853, 0.1031, 0.8424], ["Ca", 0.9538, 0.0273, 0.7448], ["O", 0.8151, 0.5433, 0.8524], ["Ca", 0.9959, 0.3039, 0.9389], ["Ca", 0.9144, 0.3654, 0.7829], ["Ca", 0.4265, 0.7516, 0.7239], ["Ca", 0.3127, 0.9833, 0.6593], ["Si", 0.7385, 0.3968, 0.7417], ["O", 0.0394, 0.5521, 0.6195], ["O", 0.7179, 0.2736, 0.8098], ["Ca", 0.8561, 0.6915, 0.7673], ["O", 0.166, 0.8655, 0.9623], ["Si", 0.6435, 0.8438, 0.7695], ["O", 0.0661, 0.3367, 0.6834], ["Ca", 0.4408, 0.0413, 0.8762], ["Si", 0.3416, 0.2077, 0.7502], ["Si", 0.1918, 0.2785, 0.7911], ["Si", 0.1939, 0.7414, 0.7754], ["Ca", 0.161, 0.5388, 0.8864], ["O", 0.2875, 0.7524, 0.915], ["O", 0.8391, 0.6846, 0.6227], ["O", 0.2044, 0.9666, 0.8956], ["O", 0.1555, 0.5958, 0.7945], ["Si", 0.8374, 0.816, 0.6358], ["O", 0.21, 0.7158, 0.7424], ["O", 0.0565, 0.3784, 0.8267], ["O", 0.971, 0.9659, 0.625], ["O", 0.2844, 0.4479, 0.7998], ["Si", 0.6984, 0.3844, 0.6561], ["O", 0.4329, 0.1321, 0.7489], ["Ca", 0.5189, 0.4993, 0.7846], ["O", 0.7426, 0.8714, 0.961], ["O", 0.1085, 0.8752, 0.6867], ["Si", 0.889, 0.9578, 0.9425], ["O", 0.8071, 0.8824, 0.7752], ["O", 0.4558, 0.6284, 0.6894], ["O", 0.2954, 0.6104, 0.8434], ["O", 0.3213, 0.6736, 0.6249], ["O", 0.8826, 0.0703, 0.92], ["O", 0.6371, 0.6463, 0.8592], ["O", 0.1204, 0.3301, 0.6257], ["O", 0.6218, 0.2473, 0.8623], ["Si", 0.2057, 0.5185, 0.8173], ["Si", 0.9679, 0.8824, 0.6942], ["Ca", 0.5287, 0.7981, 0.6578], ["O", 0.0725, 0.2498, 0.7688], ["Ca", 0.0006, 0.6964, 0.9372], ["O", 0.55, 0.685, 0.7573], ["O", 0.2999, 0.4902, 0.9156], ["O", 0.7359, 0.6531, 0.8101], ["O", 0.4739, 0.5016, 0.9598], ["O", 0.133, 0.1911, 0.8204], ["Ca", 0.5635, 0.0822, 0.7797], ["Ca", 0.1821, 0.2681, 0.7098], ["Ca", 0.0368, 0.0421, 0.8895], ["O", 0.3877, 0.3544, 0.7348], ["O", 0.5341, 0.0062, 0.628], ["O", 0.5315, 0.7703, 0.9244], ["O", 0.5719, 0.4035, 0.8276], ["O", 0.554, 0.384, 0.664], ["O", 0.3391, 0.8715, 0.7867], ["O", 0.8189, 0.1706, 0.626], ["Ca", 0.5693, 0.5098, 0.7094], ["O", 0.4973, 0.2054, 0.9717], ["O", 0.1857, 0.0934, 0.7394], ["Si", 0.3954, 0.7657, 0.9387], ["O", 0.8455, 0.8124, 0.6695], ["Ca", 0.702, 0.3358, 0.9383], ["Si", 0.6902, 0.5641, 0.8389], ["Si", 0.1764, 0.6754, 0.6348], ["O", 0.7949, 0.1962, 0.9625], ["O", 0.9976, 0.0418, 0.6976], ["O", 0.027, 0.8985, 0.8537]]}, "structure_after_r2scan": {"lattice_angstrom": [[9.567, 5.524, 0.0], [-9.567, 5.524, 0.0], [0.0, 0.0, 47.828]], "sites_fractional": [["Ga", 0.0051, 0.5063, 0.5827], ["Ga", 0.1701, 0.8349, 0.5858], ["Ga", 0.0015, 0.9991, 0.5867], ["Ga", 0.1621, 0.3348, 0.5897], ["Ga", 0.3352, 0.6673, 0.5857], ["Ga", 0.3392, 0.1701, 0.5881], ["Ga", 0.4934, 0.4955, 0.5874], ["Ga", 0.6711, 0.831, 0.5868], ["Ga", 0.5054, 0.0019, 0.5883], ["Ga", 0.6724, 0.3394, 0.5861], ["Ga", 0.8345, 0.664, 0.5853], ["Ga", 0.834, 0.1697, 0.5865], ["N", 0.1748, 0.6737, 0.571], ["N", 0.3392, 0.0036, 0.5747], ["N", 0.1697, 0.1683, 0.5753], ["N", 0.3297, 0.4987, 0.5735], ["N", 0.5053, 0.8354, 0.5745], ["N", 0.5025, 0.3347, 0.5735], ["N", 0.6627, 0.6613, 0.5733], ["N", 0.835, 0.0019, 0.5737], ["N", 0.6668, 0.1682, 0.5736], ["N", 0.8367, 0.5027, 0.5714], ["N", 0.0039, 0.8347, 0.5728], ["N", 0.998, 0.3338, 0.5727], ["Ga", 0.1683, 0.6681, 0.5312], ["Ga", 0.3346, 0.001, 0.533], ["Ga", 0.1674, 0.1675, 0.5335], ["Ga", 0.3323, 0.4993, 0.5328], ["Ga", 0.5009, 0.8339, 0.5329], ["Ga", 0.5003, 0.3337, 0.5327], ["Ga", 0.6654, 0.6653, 0.5326], ["Ga", 0.8336, 0.0004, 0.5326], ["Ga", 0.6666, 0.1669, 0.5327], ["Ga", 0.8334, 0.5004, 0.5314], ["Ga", 0.0007, 0.8336, 0.5322], ["Ga", 0.0001, 0.3328, 0.5322], ["N", 0.0, 0.5, 0.519], ["N", 0.1667, 0.8333, 0.519], ["N", 0.0, 0.0, 0.519], ["N", 0.1667, 0.3333, 0.519], ["N", 0.3333, 0.6667, 0.519], ["N", 0.3333, 0.1667, 0.519], ["N", 0.5, 0.5, 0.519], ["N", 0.6667, 0.8333, 0.519], ["N", 0.5, 0.0, 0.519], ["N", 0.6667, 0.3333, 0.519], ["N", 0.8333, 0.6667, 0.519], ["N", 0.8333, 0.1667, 0.519], ["Ga", 0.0, 0.5, 0.478], ["Ga", 0.1667, 0.8333, 0.478], ["Ga", 0.0, 0.0, 0.478], ["Ga", 0.1667, 0.3333, 0.478], ["Ga", 0.3333, 0.6667, 0.478], ["Ga", 0.3333, 0.1667, 0.478], ["Ga", 0.5, 0.5, 0.478], ["Ga", 0.6667, 0.8333, 0.478], ["Ga", 0.5, 0.0, 0.478], ["Ga", 0.6667, 0.3333, 0.478], ["Ga", 0.8333, 0.6667, 0.478], ["Ga", 0.8333, 0.1667, 0.478], ["N", 0.1667, 0.6667, 0.4646], ["N", 0.3333, 1.0, 0.4646], ["N", 0.1667, 0.1667, 0.4646], ["N", 0.3333, 0.5, 0.4646], ["N", 0.5, 0.8333, 0.4646], ["N", 0.5, 0.3333, 0.4646], ["N", 0.6667, 0.6667, 0.4646], ["N", 0.8333, 1.0, 0.4646], ["N", 0.6667, 0.1667, 0.4646], ["N", 0.8333, 0.5, 0.4646], ["N", 0.0, 0.8333, 0.4646], ["N", 1.0, 0.3333, 0.4646], ["Ga", 0.1667, 0.6667, 0.4237], ["Ga", 0.3333, 1.0, 0.4237], ["Ga", 0.1667, 0.1667, 0.4237], ["Ga", 0.3333, 0.5, 0.4237], ["Ga", 0.5, 0.8333, 0.4237], ["Ga", 0.5, 0.3333, 0.4237], ["Ga", 0.6667, 0.6667, 0.4237], ["Ga", 0.8333, 1.0, 0.4237], ["Ga", 0.6667, 0.1667, 0.4237], ["Ga", 0.8333, 0.5, 0.4237], ["Ga", 0.0, 0.8333, 0.4237], ["Ga", 1.0, 0.3333, 0.4237], ["N", 0.0, 0.5, 0.4103], ["N", 0.1667, 0.8333, 0.4103], ["N", 0.0, 0.0, 0.4103], ["N", 0.1667, 0.3333, 0.4103], ["N", 0.3333, 0.6667, 0.4103], ["N", 0.3333, 0.1667, 0.4103], ["N", 0.5, 0.5, 0.4103], ["N", 0.6667, 0.8333, 0.4103], ["N", 0.5, 0.0, 0.4103], ["N", 0.6667, 0.3333, 0.4103], ["N", 0.8333, 0.6667, 0.4103], ["N", 0.8333, 0.1667, 0.4103], ["Ga", 0.0, 0.5, 0.3694], ["Ga", 0.1667, 0.8333, 0.3694], ["Ga", 0.0, 0.0, 0.3694], ["Ga", 0.1667, 0.3333, 0.3694], ["Ga", 0.3333, 0.6667, 0.3694], ["Ga", 0.3333, 0.1667, 0.3694], ["Ga", 0.5, 0.5, 0.3694], ["Ga", 0.6667, 0.8333, 0.3694], ["Ga", 0.5, 0.0, 0.3694], ["Ga", 0.6667, 0.3333, 0.3694], ["Ga", 0.8333, 0.6667, 0.3694], ["Ga", 0.8333, 0.1667, 0.3694], ["N", 0.1667, 0.6667, 0.356], ["N", 0.3333, 1.0, 0.356], ["N", 0.1667, 0.1667, 0.356], ["N", 0.3333, 0.5, 0.356], ["N", 0.5, 0.8333, 0.356], ["N", 0.5, 0.3333, 0.356], ["N", 0.6667, 0.6667, 0.356], ["N", 0.8333, 1.0, 0.356], ["N", 0.6667, 0.1667, 0.356], ["N", 0.8333, 0.5, 0.356], ["N", 0.0, 0.8333, 0.356], ["N", 1.0, 0.3333, 0.356], ["H", 0.3333, 1.0, 0.3347], ["H", 0.1667, 0.1667, 0.3347], ["H", 0.3333, 0.5, 0.3347], ["H", 0.5, 0.8333, 0.3347], ["H", 0.6667, 0.6667, 0.3347], ["H", 0.6667, 0.1667, 0.3347], ["H", 0.8333, 0.5, 0.3347], ["H", 0.0, 0.8333, 0.3347], ["H", 1.0, 0.3333, 0.3347], ["Ga", 0.9948, 0.496, 0.9954], ["Ga", 0.161, 0.8349, 0.9992], ["Ga", 0.0049, 0.0036, 0.0005], ["Ga", 0.1679, 0.3304, 0.0014], ["Ga", 0.3297, 0.6645, 0.0023], ["Ga", 0.3535, 0.1725, 0.0006], ["Ga", 0.4984, 0.5043, 0.9999], ["Ga", 0.6799, 0.8403, 0.9997], ["Ga", 0.4906, 0.9893, 0.9989], ["Ga", 0.6462, 0.3168, 0.002], ["Ga", 0.8256, 0.6549, 0.9992], ["Ga", 0.8264, 0.1704, 0.9993], ["N", 0.1618, 0.6653, 0.0121], ["N", 0.332, 0.9965, 0.0137], ["N", 0.178, 0.1674, 0.0126], ["N", 0.3318, 0.4998, 0.0143], ["N", 0.504, 0.8301, 0.0124], ["N", 0.4999, 0.3452, 0.0158], ["N", 0.665, 0.6683, 0.0129], ["N", 0.8382, 0.0088, 0.0137], ["N", 0.655, 0.1555, 0.0141], ["N", 0.8256, 0.4857, 0.0125], ["N", 0.9912, 0.8289, 0.0131], ["N", 0.0002, 0.3328, 0.0121], ["Ga", 0.1645, 0.666, 0.0534], ["Ga", 0.3333, 0.9992, 0.0543], ["Ga", 0.1686, 0.1667, 0.0539], ["Ga", 0.3337, 0.4998, 0.0548], ["Ga", 0.5015, 0.8337, 0.0539], ["Ga", 0.5001, 0.3353, 0.0556], ["Ga", 0.6667, 0.6668, 0.0539], ["Ga", 0.834, 0.0017, 0.0541], ["Ga", 0.6652, 0.1648, 0.0545], ["Ga", 0.833, 0.498, 0.0534], ["Ga", 0.9985, 0.8325, 0.0538], ["Ga", 0.9995, 0.334, 0.0533], ["N", 0.0, 0.5, 0.0677], ["N", 0.1667, 0.8333, 0.0677], ["N", 0.0, 0.0, 0.0677], ["N", 0.1667, 0.3333, 0.0677], ["N", 0.3333, 0.6667, 0.0677], ["N", 0.3333, 0.1667, 0.0677], ["N", 0.5, 0.5, 0.0677], ["N", 0.6667, 0.8333, 0.0677], ["N", 0.5, 0.0, 0.0677], ["N", 0.6667, 0.3333, 0.0677], ["N", 0.8333, 0.6667, 0.0677], ["N", 0.8333, 0.1667, 0.0677], ["Ga", 0.0, 0.5, 0.1086], ["Ga", 0.1667, 0.8333, 0.1086], ["Ga", 0.0, 0.0, 0.1086], ["Ga", 0.1667, 0.3333, 0.1086], ["Ga", 0.3333, 0.6667, 0.1086], ["Ga", 0.3333, 0.1667, 0.1086], ["Ga", 0.5, 0.5, 0.1086], ["Ga", 0.6667, 0.8333, 0.1086], ["Ga", 0.5, 0.0, 0.1086], ["Ga", 0.6667, 0.3333, 0.1086], ["Ga", 0.8333, 0.6667, 0.1086], ["Ga", 0.8333, 0.1667, 0.1086], ["N", 0.1667, 0.6667, 0.122], ["N", 0.3333, 1.0, 0.122], ["N", 0.1667, 0.1667, 0.122], ["N", 0.3333, 0.5, 0.122], ["N", 0.5, 0.8333, 0.122], ["N", 0.5, 0.3333, 0.122], ["N", 0.6667, 0.6667, 0.122], ["N", 0.8333, 1.0, 0.122], ["N", 0.6667, 0.1667, 0.122], ["N", 0.8333, 0.5, 0.122], ["N", 0.0, 0.8333, 0.122], ["N", 1.0, 0.3333, 0.122], ["Ga", 0.1667, 0.6667, 0.1629], ["Ga", 0.3333, 1.0, 0.1629], ["Ga", 0.1667, 0.1667, 0.1629], ["Ga", 0.3333, 0.5, 0.1629], ["Ga", 0.5, 0.8333, 0.1629], ["Ga", 0.5, 0.3333, 0.1629], ["Ga", 0.6667, 0.6667, 0.1629], ["Ga", 0.8333, 1.0, 0.1629], ["Ga", 0.6667, 0.1667, 0.1629], ["Ga", 0.8333, 0.5, 0.1629], ["Ga", 0.0, 0.8333, 0.1629], ["Ga", 1.0, 0.3333, 0.1629], ["N", 0.0, 0.5, 0.1763], ["N", 0.1667, 0.8333, 0.1763], ["N", 0.0, 0.0, 0.1763], ["N", 0.1667, 0.3333, 0.1763], ["N", 0.3333, 0.6667, 0.1763], ["N", 0.3333, 0.1667, 0.1763], ["N", 0.5, 0.5, 0.1763], ["N", 0.6667, 0.8333, 0.1763], ["N", 0.5, 0.0, 0.1763], ["N", 0.6667, 0.3333, 0.1763], ["N", 0.8333, 0.6667, 0.1763], ["N", 0.8333, 0.1667, 0.1763], ["Ga", 0.0, 0.5, 0.2172], ["Ga", 0.1667, 0.8333, 0.2172], ["Ga", 0.0, 0.0, 0.2172], ["Ga", 0.1667, 0.3333, 0.2172], ["Ga", 0.3333, 0.6667, 0.2172], ["Ga", 0.3333, 0.1667, 0.2172], ["Ga", 0.5, 0.5, 0.2172], ["Ga", 0.6667, 0.8333, 0.2172], ["Ga", 0.5, 0.0, 0.2172], ["Ga", 0.6667, 0.3333, 0.2172], ["Ga", 0.8333, 0.6667, 0.2172], ["Ga", 0.8333, 0.1667, 0.2172], ["N", 0.1667, 0.6667, 0.2306], ["N", 0.3333, 1.0, 0.2306], ["N", 0.1667, 0.1667, 0.2306], ["N", 0.3333, 0.5, 0.2306], ["N", 0.5, 0.8333, 0.2306], ["N", 0.5, 0.3333, 0.2306], ["N", 0.6667, 0.6667, 0.2306], ["N", 0.8333, 1.0, 0.2306], ["N", 0.6667, 0.1667, 0.2306], ["N", 0.8333, 0.5, 0.2306], ["N", 0.0, 0.8333, 0.2306], ["N", 1.0, 0.3333, 0.2306], ["H", 0.3333, 1.0, 0.2519], ["H", 0.1667, 0.1667, 0.2519], ["H", 0.3333, 0.5, 0.2519], ["H", 0.5, 0.8333, 0.2519], ["H", 0.6667, 0.6667, 0.2519], ["H", 0.6667, 0.1667, 0.2519], ["H", 0.8333, 0.5, 0.2519], ["H", 0.0, 0.8333, 0.2519], ["H", 1.0, 0.3333, 0.2519], ["O", 0.5639, 0.1264, 0.9148], ["O", 0.8415, 0.4935, 0.6703], ["Si", 0.3249, 0.4885, 0.9481], ["O", 0.6526, 0.4728, 0.7562], ["Si", 0.6757, 0.0977, 0.6459], ["Ca", 0.9899, 0.14, 0.6553], ["Si", 0.8624, 0.5321, 0.8828], ["Si", 0.4087, 0.325, 0.6452], ["O", 0.2316, 0.8576, 0.8493], ["Ca", 0.6229, 0.1161, 0.7107], ["O", 0.6986, 0.0118, 0.6702], ["O", 0.7936, 0.61, 0.9628], ["O", 0.7114, 0.374, 0.6228], ["Ca", 0.9542, 0.3891, 0.6516], ["O", 0.1618, 0.6376, 0.6674], ["O", 0.7218, 0.2503, 0.7524], ["Ca", 0.654, 0.0115, 0.9353], ["O", 0.9914, 0.4942, 0.9571], ["O", 0.652, 0.3489, 0.7106], ["O", 0.3672, 0.1813, 0.6276], ["O", 0.0215, 0.6831, 0.8842], ["O", 0.0715, 0.788, 0.7812], ["Si", 0.5842, 0.2629, 0.8299], ["Ca", 0.3382, 0.0179, 0.9379], ["Si", 0.1105, 0.8458, 0.8702], ["Ca", 0.2088, 0.9789, 0.8117], ["O", 0.907, 0.4128, 0.8884], ["Ca", 0.6777, 0.6563, 0.932], ["O", 0.8988, 0.8499, 0.9223], ["O", 0.2903, 0.2261, 0.7853], ["O", 0.5519, 0.9278, 0.8657], ["O", 0.7688, 0.5303, 0.9086], ["O", 0.8933, 0.5095, 0.7443], ["Ca", 0.4161, 0.8473, 0.8277], ["O", 0.6265, 0.949, 0.7462], ["O", 0.4317, 0.4524, 0.6246], ["O", 0.6681, 0.2206, 0.664], ["O", 0.1975, 0.8268, 0.6248], ["O", 0.1913, 0.3556, 0.9625], ["Ca", 0.0065, 0.6209, 0.7035], ["O", 0.4428, 0.114, 0.8217], ["O", 0.6018, 0.8918, 0.8011], ["O", 0.4454, 0.9057, 0.9599], ["O", 0.2974, 0.2919, 0.6699], ["O", 0.0134, 0.0495, 0.9632], ["Ca", 0.7763, 0.8727, 0.8263], ["O", 0.6931, 0.8153, 0.6256], ["Ca", 0.4854, 0.7103, 0.8793], ["Ca", 0.248, 0.9332, 0.7274], ["Ca", 0.2651, 0.4826, 0.6602], ["O", 0.41, 0.9386, 0.6974], ["O", 0.3273, 0.6332, 0.9621], ["Ca", 0.7407, 0.1585, 0.8732], ["O", 0.9034, 0.7985, 0.7233], ["O", 0.0935, 0.282, 0.8755], ["Si", 0.0304, 0.237, 0.8448], ["O", 0.8773, 0.1015, 0.8463], ["Ca", 0.9366, 0.0233, 0.7444], ["O", 0.8032, 0.542, 0.8523], ["Ca", 0.992, 0.3037, 0.9386], ["Ca", 0.9022, 0.3612, 0.7826], ["Ca", 0.4189, 0.7482, 0.7248], ["Ca", 0.3109, 0.9825, 0.6601], ["Si", 0.7257, 0.3926, 0.7407], ["O", 0.0408, 0.5531, 0.6195], ["O", 0.7075, 0.2768, 0.8095], ["Ca", 0.8465, 0.6889, 0.7668], ["O", 0.1603, 0.8656, 0.9625], ["Si", 0.636, 0.8485, 0.7706], ["O", 0.0596, 0.3343, 0.6834], ["Ca", 0.4274, 0.0407, 0.8754], ["Si", 0.3229, 0.2015, 0.7521], ["Si", 0.173, 0.2709, 0.7931], ["Si", 0.183, 0.7367, 0.7751], ["Ca", 0.1496, 0.5336, 0.8861], ["O", 0.2772, 0.7527, 0.9161], ["O", 0.8389, 0.683, 0.6229], ["O", 0.1919, 0.9642, 0.895], ["O", 0.142, 0.5904, 0.7941], ["Si", 0.8367, 0.8146, 0.6359], ["O", 0.1987, 0.7119, 0.742], ["O", 0.0431, 0.3786, 0.828], ["O", 0.9699, 0.9651, 0.6252], ["O", 0.2688, 0.4417, 0.8001], ["Si", 0.6979, 0.3822, 0.6564], ["O", 0.417, 0.1293, 0.7513], ["Ca", 0.5054, 0.4954, 0.7837], ["O", 0.7376, 0.8714, 0.9612], ["O", 0.1059, 0.8775, 0.687], ["Si", 0.884, 0.9581, 0.9426], ["O", 0.7966, 0.8771, 0.7754], ["O", 0.4492, 0.6246, 0.6902], ["O", 0.2847, 0.6096, 0.8431], ["O", 0.3215, 0.6735, 0.6251], ["O", 0.8754, 0.0698, 0.9205], ["O", 0.6278, 0.6475, 0.8585], ["O", 0.1181, 0.3255, 0.626], ["O", 0.6106, 0.2476, 0.8623], ["Si", 0.1926, 0.5157, 0.8174], ["Si", 0.9644, 0.8832, 0.6943], ["Ca", 0.5306, 0.7941, 0.6586], ["O", 0.0508, 0.2383, 0.7712], ["Ca", 0.9982, 0.6959, 0.9368], ["O", 0.5287, 0.6878, 0.7611], ["O", 0.2991, 0.4956, 0.9155], ["O", 0.7249, 0.6498, 0.8094], ["O", 0.4709, 0.5025, 0.9598], ["O", 0.1198, 0.1922, 0.8233], ["Ca", 0.5553, 0.0818, 0.7802], ["Ca", 0.1733, 0.2639, 0.7097], ["Ca", 0.0228, 0.0395, 0.8886], ["O", 0.3716, 0.3518, 0.7378], ["O", 0.5315, 0.0033, 0.6279], ["O", 0.525, 0.7724, 0.9244], ["O", 0.5589, 0.4018, 0.8275], ["O", 0.5568, 0.3887, 0.6628], ["O", 0.3293, 0.8655, 0.7863], ["O", 0.8159, 0.1689, 0.626], ["Ca", 0.5491, 0.4898, 0.7085], ["O", 0.4937, 0.2061, 0.9711], ["O", 0.171, 0.0893, 0.7396], ["Si", 0.3887, 0.7659, 0.9389], ["O", 0.8421, 0.8109, 0.6696], ["Ca", 0.6919, 0.3327, 0.9372], ["Si", 0.6788, 0.5626, 0.8385], ["Si", 0.1773, 0.6765, 0.635], ["O", 0.7913, 0.1973, 0.9626], ["O", 0.9916, 0.042, 0.697], ["O", 0.0129, 0.8938, 0.8533]]}, "definitions": "The barrier for holes is the channel's valence edge less the insulator's, and that for electrons is the insulator's conduction edge less the channel's. By our own rule, the glass's valence edge passes over one filled level for every 20 anions, which in oxides usually puts it 0.2 to 0.7 eV under the highest, and with nitrogen can put it further. Its conduction edge passes over up to as many empty levels that are spread over fewer than ten atoms.", "run_times": ["r²SCAN and HSE06 on the channel's crystal (4 atoms): 11 s on 16 vCPUs (Intel Xeon).", "melt, quench and vibrations of the glass with PET-MAD, 6 runs (113 atoms): 1,828 to 2,548 s each on 4 vCPUs (AMD EPYC).", "r²SCAN relaxation of the glass in the DFT code, 6 runs (113 atoms): 233 to 663 s each on 16 vCPUs (AMD EPYC, Intel Xeon).", "levels of the glass in the DFT code, once with HSE06 and twice with dielectric-dependent PBE0, 6 runs (113 atoms): 206 to 513 s each on 16 vCPUs (AMD EPYC, Intel Xeon).", "melt and quench of the insulator on the channel with PET-MAD, 10 runs (297 atoms): 826 to 1,990 s each on 16 vCPUs (AMD EPYC, Intel Xeon).", "r²SCAN relaxation of the stack in the DFT code, 10 runs (387 atoms): 422 to 897 s each on 16 vCPUs (Intel Xeon)."]}